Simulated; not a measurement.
{"formula": "HfZrTiNiPd3As4", "space_group": "Pm", "property": "Bader charges", "method": {"name": "r²SCAN, with Bader's analysis of the density", "program": "our DFT code", "known_error": "In our tests on over 100 crystals, our DFT code's and VASP's mean charges of an element differed by 0.01 e in the median, and by about 0.3 e at most, in perchlorates, where our DFT code's match a calculation with all the electrons."}, "notes": ["Sites are numbered by element in the order of the structure's list, and are given only where an element's atoms differ by 0.05 e or more.", "A Bader charge is not an oxidation state: in a salt it's usually smaller, and in an alloy it also counts how the atoms share the space.", "Our own script averages the atoms' charges, and gives any maximum of the density on a bond between two like atoms of a non-metal or metalloid to those atoms.", "Electrons between the atoms, as in an electride, count as an atom's unless the density has a maximum there.", "The values leave out spin–orbit coupling."], "structure": {"cell": {"a": 6.449, "b": 3.822, "c": 7.615, "beta": 91.95}, "sites": [["Hf", "1a", 0, 0, 0], ["Zr", "1b", 0.0774, 0.5, 0.3771], ["Ti", "1b", 0.5736, 0.5, 0.4987], ["Ni", "1a", 0.3888, 0, 0.2498], ["Pd", "1a", 0.9009, 0, 0.6303], ["Pd", "1b", 0.1806, 0.5, 0.7578], ["Pd", "1b", 0.6833, 0.5, 0.1157], ["As", "1a", 0.3163, 0, 0.5591], ["As", "1a", 0.7701, 0, 0.3165], ["As", "1b", 0.293, 0.5, 0.0765], ["As", "1b", 0.7514, 0.5, 0.8003]], "relaxed_in": "r²SCAN", "starting_structure": "a calculated one from the Open Quantum Materials Database"}, "values": {"mean_charges_e": {"Hf": 1.78, "Zr": 1.62, "Ti": 1.44, "Ni": -0.15, "Pd": -0.45, "As": -0.83}, "charges_of_unlike_sites_e": {"Pd1": -0.52, "Pd2": -0.38, "Pd3": -0.45, "As1": -0.93, "As2": -1.0, "As3": -0.89, "As4": -0.52}, "mean_basin_volumes_Å3": {"Hf": 13.8, "Zr": 13.6, "Ti": 10.5, "Ni": 13.3, "Pd": 18.1, "As": 20.5}}, "ground_state": {"method": "r²SCAN", "program": "our DFT code", "energy_above_hull_meV_per_atom": 18, "magnetic_order": "none"}, "run_times": {"this_property": ["Our DFT code, r²SCAN single point with Bader charges (11 atoms, 480 k-points): 48 s on 16 vCPUs (Intel Xeon)."]}}